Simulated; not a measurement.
{"formula": "BaIrSn3", "space_group": "I4mm", "property": "relaxed structure and formation energy", "method": {"name": "r²SCAN", "program": "dft", "known_error": "On alloys and other crystals with few anions or none in our tests, it missed measured formation enthalpies by 0.05 eV per atom and volumes by 1.5% on average. Its competing phases and elements may have used one too. Put on one zero, their energies agreed within 0.13 meV per atom in nine of ten, but about one magnetic run in fifty ended in another state."}, "notes": ["A learned potential took the relaxation's first steps, and DFT finished it. No distortion of lower symmetry was looked for, except any that an order of spins or orbitals brings, so the crystal may be unstable against one.", "The values with spin–orbit coupling rest on a further run, with no atom moved. All the others leave it out.", "The hull is built from a list of measured and predicted phases of these elements, in the same method. Most of those were relaxed by a learned potential and then loosely by DFT, which in a few left the potential's cell as it was.", "In our tests the cohesive energies of 22 transition metals missed by 0.4 eV per atom on average, and a compound carries its elements' errors in proportion.", "The states at the Fermi level are averaged over about 0.1 eV.", "A label such as Sn1 counts that element's sites, in the structure's order.", "The formation energy is relative to bcc Ba, fcc Ir and grey Sn.", "Our list of phases has no other structure of this formula, so none was compared.", "r²SCAN puts grey tin, the reference for Sn, about 0.1 eV per atom too far below white tin, the metal (against the real difference in Mehl et al., arXiv:2010.07168). So a metal's formation energy can be about 0.1 eV too high for each Sn atom, as our fit to measured intermetallics also finds, with a wide scatter. That changes its energy above the hull only where elemental Sn is a competing phase."], "values": {"formation_energy_eV_per_atom": -0.582, "energy_above_hull_meV_per_atom": 0, "cohesive_energy_eV_per_atom": 4.37, "band_gap_eV": 0.0, "states_at_fermi_level_per_eV_per_atom": 0.35, "unenhanced_sommerfeld_coefficient_mJ_per_K2_per_mol_of_atoms": 0.82, "density_g_per_cm3": 8.54, "volume_Å3_per_atom": 26.67, "magnetic_order": "none", "formation_energy_with_spin_orbit_eV_per_atom": -0.575, "band_gap_with_spin_orbit_eV": 0.0, "states_at_fermi_level_with_spin_orbit_per_eV_per_atom": 0.38, "dimensions_of_bonding": 3, "is_polar": true, "nearest_neighbours_Å": {"Ir–Sn": 2.58, "Ba–Sn": 3.56}, "neighbours": {"Ba": "12 Sn (4 at 3.56, 4 at 3.70 and 4 at 3.71 Å) and 5 Ir (1 at 3.83 and 4 at 3.87 Å)", "Ir": "5 Sn (1 at 2.58 and 4 at 2.66 Å) and 5 Ba (1 at 3.83 and 4 at 3.87 Å)", "Sn1": "1 Ir at 2.58 Å, 4 Sn at 3.12 Å and 4 Ba at 3.56 Å", "Sn2": "2 Ir at 2.66 Å (133° apart), 6 Sn (2 at 3.12 and 4 at 3.46 Å) and 4 Ba (2 at 3.70 and 2 at 3.71 Å)"}, "lowest_mixture_of_other_formulas": [{"formula": "BaIr4Sn6", "space_group": "I-42m", "share_of_atoms": 0.55, "formation_energy_eV_per_atom": -0.419, "structure_is_from": "OQMD"}, {"formula": "BaSn2", "space_group": "P-3m1", "share_of_atoms": 0.45, "formation_energy_eV_per_atom": -0.696, "structure_is_from": "the Materials Project"}], "energy_above_that_mixture_meV_per_atom": -38}, "structure": {"cell": {"a": 4.892, "c": 11.143}, "sites": [["Ba", "2a", 0, 0, 0], ["Ir", "2a", 0, 0, 0.3438], ["Sn", "2a", 0, 0, 0.5754], ["Sn", "4b", 0, 0.5, 0.2494]], "relaxed_in": "r²SCAN", "before_relaxation": {"source": "a calculated one, made by putting other elements into a structure from the Materials Project or the Crystallography Open Database and relaxing it with the learned potential PET-OMat", "space_group": "I4mm", "cell": {"a": 4.943, "c": 11.248}, "sites": [["Ba", "2a", 0, 0, 0], ["Ir", "2a", 0, 0, 0.3416], ["Sn", "2a", 0, 0, 0.5733], ["Sn", "4b", 0, 0.5, 0.2497]]}}, "notes_on_the_results": {"notes": ["The relaxed crystal is itself among the listed phases, one built by analogy with a form of BaIrGe₃.", "No lower state came from starting with parallel or opposed spins."]}, "run_times": {"relaxation_and_ground_state": ["The learned potential PET-MAD, first guess at the structure, which DFT may not use (5 atoms): 13 s on 4 vCPUs (Intel Xeon).", "r²SCAN single point, 8 runs: from 7 s (5 atoms, 245 k-points, light settings) to 17 s (10 atoms, 128 k-points, spin-polarised, light settings) on 4 vCPUs (AMD EPYC), summing to 85 s.", "r²SCAN single point (10 atoms, 128 k-points, spin-polarised, light settings): 9 s on 16 vCPUs (AMD EPYC).", "r²SCAN relaxation, 2 runs (5 atoms, 4 steps): 13 s (600 k-points) and 14 s (288 k-points) on 4 vCPUs (AMD EPYC).", "r²SCAN single point with band energies (5 atoms, 400 k-points, bands at 153 k-points): 34 s on 4 vCPUs (AMD EPYC).", "r²SCAN single point with density of states (5 atoms, 147 k-points, 1,176-point k-mesh for the density of states): 22 s on 4 vCPUs (AMD EPYC).", "r²SCAN+SOC single point with density of states (5 atoms, 147 k-points, 1,176-point k-mesh for the density of states): 18 s on 16 vCPUs (AMD EPYC).", "Together these used 19 vCPU-minutes."]}}